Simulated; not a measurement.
{"formula": "Ca3Th2PuP6", "space_group": "C2/m", "property": "orbital make-up of the electronic states", "method": {"name": "r²SCAN+rVV10, with Löwdin's projections of the states", "program": "our DFT code", "known_error": "In our tests on 61 crystals, our DFT code and VASP agreed within 0.05 eV on a centre and 1 point on a share nine times in ten, but another choice of orbitals often changes a share by 10 to 60% of itself, and typically moves a centre by 0.1 eV, or by 0.3 for an early metal's d and 0.7 for a metal's p."}, "notes": ["Our DFT code projects the states on free atoms' orbitals, made orthogonal by Löwdin's method, and our own script averages over energy, so counts and shares are approximate.", "A shell's centre is the mean energy of the middle 80% of its filled states, over all its element's atoms, and its marks are the means around their 10% and 90% points. Its count includes its share of the bonds, so a formally empty shell has one too.", "In reality the 5f states of Pu are much changed by spin–orbit coupling and by correlation, which are left out, so their figures are only a rough guide.", "The shares of the highest filled and the lowest empty state are means over any states that are degenerate with them. Those within 0.3 eV can differ, since a flatter band nearby can outweigh that state.", "In reality the 5f states of Th and Pu are much changed by spin–orbit coupling and by correlation, which are left out, so their figures are only a rough guide.", "The rest of the states lies in shells that aren't named, such as most elements' outer s, or in no orbital, as between the atoms. Most metals' empty p shells aren't projected on, so their neighbours' counts and shares take in part of that weight.", "The empty d shell of Ca is projected on for the shares, and not for the counts.", "The d shells of Ca, Th and Pu are wide enough to take in part of the neighbours' states, so their weight in the filled states can be too high.", "The f shell of Th is empty in the free atom, so its count is mixed in from other states, and its weight in the filled states depends much on the projection.", "r²SCAN puts the empty f levels of Th too low, so their share of the lowest empty states can be too high.", "These states are calculated without spin–orbit coupling, which would split Th 5f and Th 6d, and could mix or swap the make-up of the band edges.", "The remaining notes are on the crystal's structure and ground state.", "A partly filled 5f shell has several states in r²SCAN, and a calculation can end in one that is up to 0.1 eV per atom above the lowest, with another gap and another ranking of the magnetic orders.", "With spin–orbit coupling a gap in r²SCAN+rVV10 is usually too narrow, so it needn't be nearer the real one than the gap without.", "r²SCAN+rVV10 can choose the wrong magnetic order, or give one to a crystal that really has none."], "caution": "The crystal's structure or ground state is in some doubt; see the notes after the results.", "structure": {"cell": {"a": 7.193, "b": 12.429, "c": 7.102, "beta": 109.63}, "sites": [["Ca", "2a", 0, 0, 0], ["Ca", "4g", 0, 0.3326, 0], ["Th", "4h", 0, 0.1661, 0.5], ["Pu", "2d", 0, 0.5, 0.5], ["P", "4i", 0.252, 0, 0.7366], ["P", "8j", 0.2424, 0.337, 0.7369]], "relaxed_in": "r²SCAN+rVV10", "starting_structure": "a calculated one from the Alexandria database"}, "values": {"filled_shells": {"Th 6d": {"electrons_per_atom": 2.5, "centre_eV": null, "lower_mark_eV": null, "upper_mark_eV": -0.9}, "Th 5f": {"electrons_per_atom": 0.5, "centre_eV": -1.04, "lower_mark_eV": -4.4, "upper_mark_eV": -0.3}, "Pu 6d": {"electrons_per_atom": 2.5, "centre_eV": null, "lower_mark_eV": null, "upper_mark_eV": -1.0}, "Pu 5f": {"electrons_per_atom": 5.0, "centre_eV": -1.4, "lower_mark_eV": -2.1, "upper_mark_eV": -0.4}, "P 3p": {"electrons_per_atom": 4.1, "centre_eV": -1.51, "lower_mark_eV": -2.8, "upper_mark_eV": -0.5}}, "shares_within_0.3_eV_of_the_valence_band_top_percent": {"P 3p": 55, "Pu 5f": 25, "Th 5f": 8, "Ca 3d": 5, "Th 6d": 4, "Pu 6d": 1, "the rest": 2}, "shares_within_0.3_eV_of_the_conduction_band_bottom_percent": {"Pu 5f": 74, "P 3p": 12, "Th 6d": 5, "Ca 3d": 4, "Th 5f": 3, "Pu 6d": 1, "the rest": 2}, "shares_of_the_highest_filled_state_percent": {"Pu 5f": 47, "P 3p": 42, "Th 5f": 10, "the rest": 1}, "shares_of_the_lowest_empty_state_percent": {"Pu 5f": 84, "Th 6d": 6, "P 3p": 4, "Ca 3d": 3, "Pu 6d": 1, "Th 5f": 1, "the rest": 1}}, "ground_state": {"method": "r²SCAN+rVV10", "program": "our DFT code", "energy_above_hull_meV_per_atom": 12, "magnetic_order": "antiferromagnetic"}, "notes_on_the_results": {"notes": ["Part of Th 6d lies far down, among the s bands, which pull its lower mark down to −9.0 eV, and can pull its centre too, which comes out at −2.72 eV, so neither is given as a value.", "Part of Pu 6d lies far down, among the s bands, which pull its lower mark down to −9.1 eV, and can pull its centre too, which comes out at −3.18 eV, so neither is given as a value.", "Energies are from the valence-band top, and states are counted down to −12 eV, or −17 for Th 6d, Pu 6d and P 3p. A shell may have gaps between its marks, so its centre is a mean and needn't be a level. Weight in a distant band can pull a mark far out, and the centre too.", "The remaining notes are on the crystal's structure and ground state.", "The ground state's moments on plutonium are the spins alone, without the orbital moments that spin–orbit coupling brings. The real moments on plutonium, and their order, may be quite different, or they may vanish.", "In r²SCAN+rVV10, a gap as narrow as this crystal's is often half the real one, or less."]}, "run_times": {"this_property": ["Our DFT code, r²SCAN+rVV10 single point with density of states, 2 runs (24 atoms, 75 k-points, 405-point k-mesh for the density of states, spin-polarised): 6.6 to 7.8 min each on 16 vCPUs (Intel Xeon).", "Of these, the runs added for the analysis of the shells (methods run: r²SCAN+rVV10) used 1.8 vCPU-hours.", "Of these, the runs added for the analysis of the band edges (methods run: r²SCAN+rVV10) used 2.1 vCPU-hours.", "A calculation may also rest on runs that weren't added for it."]}}